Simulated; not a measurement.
{"formula": "ZnP4", "space_group": "P4_12_12", "property": "effective masses", "method": {"name": "r²SCAN without spin–orbit coupling or phonons, as the bare bands' conductivity masses, averaged over each edge's carriers at 300 K", "program": "The DFT code and BoltzTraP2 26.3.1", "known_error": "In our tests against HSE06 with spin–orbit coupling, r²SCAN's mean masses were 8% off for the electrons of 12 semiconductors and 13% off for the holes of nine, which were mostly too light."}, "notes": ["A carrier's mass is the harmonic mean over directions.", "The distance to the next band is the least at one k-point, among the states within 0.1 eV of the edge.", "Coordinates of k are in the reciprocal axes of the conventional cell.", "The remaining notes are on the crystal's structure and ground state.", "The gap in r²SCAN is typically 20 to 30% too narrow, by our tests."], "caution": "Some of these results are doubtful; see the notes after them.", "structure": {"cell": {"a": 5.021, "c": 14.531}, "sites": [["Zn", "4a", 0.1966, 0.1966, 0], ["P", "8b", 0.0121, 0.8988, 0.1251], ["P", "8b", 0.0748, 0.6813, 0.799]], "relaxed_in": "r²SCAN", "starting_structure": "a calculated one from the Materials Project"}, "values": {"electron_mass_mₑ": 1.5, "electron_masses_by_direction_mₑ": {"in the ab plane": 1.3, "along c": 2.1}, "electron_density_of_states_mass_mₑ": 2.9, "effective_density_of_conduction_states_at_300_K_per_cm3": 1.2e+20, "conduction_bottom_at": "near k = (0.08, 0.08, 0)", "distance_to_the_next_conduction_band_eV": 0.0, "hole_mass_mₑ": 1.0, "hole_masses_by_direction_mₑ": {"in the ab plane": 1.0, "along c": 1.0}, "hole_density_of_states_mass_mₑ": 4.0, "effective_density_of_valence_states_at_300_K_per_cm3": 2e+20, "valence_top_at": "near k = (0.42, 0.42, 0)", "distance_to_the_next_valence_band_eV": 0.0}, "ground_state": {"method": "r²SCAN", "program": "dft", "energy_above_hull_meV_per_atom": 57, "magnetic_order": "none"}, "notes_on_the_results": {"notes": ["HSE06 puts the valence top at Γ, so the holes' masses may differ from these."]}, "run_times": {"this_property": ["r²SCAN single point with band energies, 2 runs (20 atoms, 32 k-points): 16 s (bands at 24 k-points) and 16 s (bands at 2 k-points) on 4 vCPUs.", "r²SCAN single point with band energies, 2 runs (20 atoms, 32 k-points): 45 s (bands at 127 k-points) and 53 s (bands at 243 k-points) on 16 vCPUs.", "r²SCAN single point with band energies, 3 runs (20 atoms, 32 k-points): from 5 s (bands at 247 k-points) to 6 s (bands at 320 k-points) on one H100 GPU, summing to 18 s.", "BoltzTraP2, band interpolation and Boltzmann transport (20 atoms, 11 bands, 605 irreducible k-points): 9 s on 4 vCPUs (Intel Xeon).", "Together these used 29 vCPU-minutes and 18 s of an H100."]}}